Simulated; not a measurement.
{"formula": "ZnS", "space_group": "P3m1", "property": "lattice thermal conductivity", "of": {"temperature_K": 600}, "method": {"name": "the phonons' Boltzmann equation with three-phonon, four-phonon and isotope scattering, and wave-like tunnelling between branches, on forces from r²SCAN", "program": "The DFT code, phono3py 4.13 and FourPhonon 1.3, with our own scripts for the force constants", "known_error": "In our test of r²SCAN near 300 K on 7 crystals with such strongly damped phonons, it was typically a factor of 1.4 from the measured value, and mostly too low."}, "notes": ["The conductivity is a mean over directions, for the perfect lattice as it is at 0 K, whether or not that survives to this temperature.", "The force constants were fitted to the forces in 86 randomly displaced supercells, with Born charges found by perturbation theory with r²SCAN.", "The strongest bonds set the cubic forces' share, which says little of a loosely held atom.", "The carriers' medians are weighted by the heat that each mode carries, and that of the free path needn't be the product of the other two. These medians follow whichever modes still carry the heat, so more scattering can raise them.", "Branches are counted from the lowest at each wavevector.", "The phonons' mesh has 507 wavevectors, and a listed mode's share of the heat is that of all its equivalent wavevectors together. The modes nearest Γ also stand for the longer waves that the mesh misses, so their shares, and those of the lowest frequencies, depend on the mesh. The four-phonon rates are sampled at random, so the lifetime and share of a mode that is scattered mostly that way can be far off.", "Tunnelling between branches is in the conductivity, and is left out of the shares of the heat and of the medians.", "The grains' walls are taken to scatter every phonon. The values by axis within one grain have the bulk crystal's tunnelling.", "An element's sites are numbered in the order in which the structure lists them.", "Wavevectors q are in the reciprocal axes of the conventional cell.", "The remaining notes are on the crystal's structure and ground state.", "The gap in r²SCAN is typically 20 to 30% too narrow, by our tests."], "caution": "Some of these results are doubtful; see the notes after them.", "values": {"conductivity_W_per_m_K": 12, "conductivity_by_axis_W_per_m_K": {"a": 13, "b": 13, "c": 11}, "isotopically_pure_conductivity_W_per_m_K": 13, "conductivity_in_100_nm_grains_W_per_m_K": 5.7, "conductivity_by_axis_within_one_100_nm_grain_W_per_m_K": {"a": 6.1, "b": 6.1, "c": 4.8}, "frequency_below_which_heat_is_carried_in_100_nm_grains_cm-1": {"50%": 69, "90%": 136}, "percent_of_heat_by_the_lowest_three_branches_in_100_nm_grains": 30, "lattice_thermal_diffusivity_mm2_per_s": 6.0, "isochoric_heat_capacity_MJ_per_m3_K": 2.06, "heat_carriers": {"median_free_path_nm": 130, "median_speed_km_per_s": 2.7, "median_lifetime_ps": 52, "percent_of_heat_capacity_that_carries_half_the_heat": 0.68}, "frequency_below_which_heat_is_carried_cm-1": {"50%": 48, "90%": 109}, "percent_of_heat_by_frequency_cm-1": {"0 to 40": 29, "40 to 60": 34, "60 to 80": 18, "80 to 100": 7, "100 to 120": 3, "120 to 140": 4, "over 140": 4}, "percent_of_heat_by_branch": {"1": 16, "2": 18, "3": 7, "4": 8, "5": 16, "6": 7, "7 to 48": 28}, "modes_that_carry_the_most_heat": [{"branch": 5, "at": "q = (1/13, 0, 0)", "equivalent_wavevectors": 6, "frequency_cm-1": 43, "speed_km_per_s": 5.1, "lifetime_ps": 93, "percent_of_heat": 6.8}, {"branch": 6, "at": "q = (1/13, 0, 1/3)", "equivalent_wavevectors": 6, "frequency_cm-1": 48, "speed_km_per_s": 5.1, "lifetime_ps": 72, "percent_of_heat": 4.2}, {"branch": 5, "at": "q = (0, 1/13, 1/3)", "equivalent_wavevectors": 6, "frequency_cm-1": 48, "speed_km_per_s": 5.1, "lifetime_ps": 64, "percent_of_heat": 3.8}, {"branch": 2, "at": "q = (1/13, 0, 0)", "equivalent_wavevectors": 6, "frequency_cm-1": 22, "speed_km_per_s": 2.7, "lifetime_ps": 180, "percent_of_heat": 3.6}, {"branch": 2, "at": "q = (0, 1/13, 1/3)", "equivalent_wavevectors": 6, "frequency_cm-1": 26, "speed_km_per_s": 3.0, "lifetime_ps": 160, "percent_of_heat": 3.3}, {"branch": 1, "at": "q = (1/13, 0, 0)", "equivalent_wavevectors": 6, "frequency_cm-1": 21, "speed_km_per_s": 2.6, "lifetime_ps": 150, "percent_of_heat": 2.9}, {"branch": 2, "at": "q = (1/13, 0, 1/3)", "equivalent_wavevectors": 6, "frequency_cm-1": 26, "speed_km_per_s": 3.0, "lifetime_ps": 140, "percent_of_heat": 2.9}, {"branch": 1, "at": "q = (1/13, 0, 1/3)", "equivalent_wavevectors": 6, "frequency_cm-1": 25, "speed_km_per_s": 2.7, "lifetime_ps": 150, "percent_of_heat": 2.4}], "heat_capacity_weighted_anharmonic_linewidth_percent_of_frequency": 4.1, "cubic_forces_at_classical_thermal_displacements_percent_of_harmonic": 29, "four_phonon_percent_of_heat_carrying_phonons_scattering": 30, "tunnelling_percent_of_conductivity": 4}, "structure": {"cell": {"a": 3.809, "c": 24.933}, "sites": [["Zn", "1a", 0, 0, 0], ["Zn", "1a", 0, 0, 0.2502], ["Zn", "1a", 0, 0, 0.5004], ["Zn", "1b", "1/3", "2/3", 0.125], ["Zn", "1b", "1/3", "2/3", 0.3754], ["Zn", "1b", "1/3", "2/3", 0.7502], ["Zn", "1c", "2/3", "1/3", 0.6252], ["Zn", "1c", "2/3", "1/3", 0.8752], ["S", "1a", 0, 0, 0.0936], ["S", "1a", 0, 0, 0.3439], ["S", "1a", 0, 0, 0.594], ["S", "1b", "1/3", "2/3", 0.2187], ["S", "1b", "1/3", "2/3", 0.4691], ["S", "1b", "1/3", "2/3", 0.8439], ["S", "1c", "2/3", "1/3", 0.7188], ["S", "1c", "2/3", "1/3", 0.9688]], "relaxed_in": "r²SCAN", "starting_structure": "a calculated one from the Materials Project"}, "ground_state": {"method": "r²SCAN", "program": "dft", "energy_above_hull_meV_per_atom": 0, "magnetic_order": "none"}, "notes_on_the_results": {"notes": ["The conductivity would be 49% higher without four-phonon scattering, and 1% lower in the relaxation-time approximation.", "Our own correction for the longest sound waves, which phono3py's mesh samples poorly, gives 14% of the conductivity.", "Tunnelling isn't calculated again for the mean values without four-phonon scattering, with one isotope of each element and in grains, but is held at 0.45 W/(m K).", "By the fitted force constants, the lowest optical mode at Γ is 34 cm⁻¹, moving the atoms mostly perpendicular to c, with 69% of its kinetic energy on Zn (17% on Zn7 and 17% on Zn4) and 31% on S; and the lowest mode of the waves that double the cell, at A, is 18 cm⁻¹, moving the atoms mostly perpendicular to c, with 68% of its kinetic energy on Zn (17% on Zn6 and 15% on Zn8) and 32% on S. Under 40 cm⁻¹ the fit can be off by tens of cm⁻¹, and can hide a weak instability.", "At 600 K its phonons are strongly damped. Heat then also shifts their frequencies, which is left out, and can change the value by a third or more.", "A separate calculation of its harmonic spectrum, by frozen waves, found no imaginary mode at its own wavevectors."]}, "run_times": {"this_property": ["Drawing of randomly displaced supercells: 2 s on 4 vCPUs (Intel Xeon).", "r²SCAN single point, 90 runs: from 9 s (48 atoms, 9 k-points) to 47 s (64 atoms, 9 k-points) on 16 vCPUs (AMD EPYC), summing to 24 min.", "r²SCAN DFPT permittivity and Born charges with their ground state (16 atoms, 98 k-points, further k-points of its own for the field's response): 38 s on 16 vCPUs (AMD EPYC).", "phono3py and FourPhonon, phonon Boltzmann transport with three-phonon scattering and randomly sampled four-phonon processes, after a fit of force constants to given forces (16 atoms, 507 three-phonon q-points): 6.6 min on 16 vCPUs (AMD EPYC).", "Together these used 8.5 vCPU-hours."]}}